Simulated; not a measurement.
{"step": "SiClI2* → SiClI* + I*", "face": "CoSi(100)", "about": "Part of a network of reactions for the thermal atomic layer deposition of CoSi on itself. The slab was cut from the crystal at rev-vdW-DF2's lattice (a = 4.419 Å), and is 7.5 Å thick, with its lowest 50% of atoms held and Co and Si outermost. In rev-vdW-DF2 it had the lowest surface energy, by only 1 to 3%, of 29 endings of 6 low-index faces that aren't polar, each in its smallest cell, at chemical potentials midway between those of the film's equilibria with its two neighbouring solids. In rev-vdW-DF2's tests of this slab with Cl, CO and an adatom, a finer k-mesh than the energies' moved an energy of adsorption by up to 0.008 eV (0.5%), a wider cell (where the site was the same) by 0.005 eV (0.3%), and more held layers by 0.01 eV (0.7%), where the percentages are of those energies' mean size. The clean slab has no moment in rev-vdW-DF2, but r²SCAN+rVV10 has a magnetic state that is 20 meV an atom lower, which isn't used.", "method": "Plane-wave PAW DFT in our DFT code. rev-vdW-DF2 made the structures and vibrations, from starts that learned potentials proposed, and r²SCAN+rVV10, optB88-vdW and RPBE are single points on those structures. optB88-vdW is close kin to rev-vdW-DF2, so their agreement shows little, and RPBE has no dispersion, so it binds large fragments too weakly. A star marks what is adsorbed. Each fragment is alone in its cell on a clean face, where a film that grows is crowded and rough. Energies are electronic, with no zero-point energy unless they say so. The slab is Co48Si48, with its lowest 48 atoms held, in a cell of 1.17 nm² by 25 Å, with a dipole correction. Its k-mesh is 2×2 shifted for structures and 3×3 for energies, which are extrapolated from a Gaussian smearing of 0.2 eV. Each energy had a search for lower electronic states. rev-vdW-DF2's also tested for a magnet, and the other methods have spin only where it found one. Wavenumbers are with the slab held still, so by the reduced mass the stretch of a bond to one of its atoms is too low, by up to about half where that atom is much the lighter. Reactants and products are each at their lowest found, and apart, from runs that aren't among those timed here. Atoms count as bonded within 1.22 times the sum of their covalent radii plus 0.1 Å, and hollows of different stacking aren't told apart.", "search": "The learned potential PET-MAD began 18 scans and 40 guesses with the bonds half made, and refined the lowest, which it also tried at 24 other places. Another learned potential climbed from 32 copies of the lowest tops. DFT tried 4 of the lowest paths, and a lower one may exist. Moves between sites and conformers are taken to be faster than the step. One calculator jumped between all these structures, which is the likely cause of any warning on its trajectory's energy.", "known_errors": ["Against 15 barriers of small molecules on Ru, Rh, Ir and NiAl, derived from measurements (three are those of functionals that match molecular beams, one of them RPBE), the mean absolute error was 0.41 eV (46% of the mean size) in rev-vdW-DF2, 0.50 (55%) in r²SCAN+rVV10, 0.35 (39%) in optB88-vdW and 0.16 (18%) in RPBE. On average rev-vdW-DF2 put the 7 from the gas 0.56 eV (77%) too low, the 5 splittings on the surface 0.29 eV (31%) too low and the 3 recombinations 0.28 eV (22%) too high. In rev-vdW-DF2, 29 differences between them of over 0.2 eV (0.87 on average) were 58% off, and 86% had the right sign. So rev-vdW-DF2 missed our pass mark (0.2 eV and 25%, with differences under 50% off and 85% right in sign). RPBE met it. Trends between faces are barely tested. No measured case had a halogen, a precursor or a large ligand, or was on Mo or a silicide.", "A random 162 steps were searched again on PET-MAD alone, about three times as hard and from another seed. In rev-vdW-DF2 its top was over 0.1 eV lower (about 14% of a typical barrier) in 24, and that much higher in 11. Only 10 of the lower ones were converged saddles that lead to the products, and those were at most 0.5 eV lower.", "As a test of the program alone, VASP made r²SCAN+rVV10 single points on the same structures for 1099 steps of smaller fragments without spin. Its barriers differed from our DFT code's by a mean 0.004 eV (0.6% of their mean size), and by at most 0.03."], "outcome": "The top is a saddle that was converged on DFT's forces, with a negative curvature along its mode. DFT relaxations from its two sides gave the structures before and after it. Those could stop at 0.05 eV/Å, so either may be a shelf and no true minimum.", "top_above_the_reactants_eV": {"rev-vdW-DF2": 0.19, "r²SCAN+rVV10": 0.21, "optB88-vdW": 0.18, "RPBE": 0.2, "range": "0.03 eV, 15% of their mean size (0.03 eV without RPBE)"}, "reaction_energy_eV": {"rev-vdW-DF2": -0.08, "r²SCAN+rVV10": -0.17, "optB88-vdW": 0.03, "RPBE": 0.03, "range": "0.20 eV, of values near zero (0.20 eV without RPBE)", "signs": "too near zero to tell"}, "rates": {"about": "By transition-state theory, at kT/h over the highest in free energy of the top and the two sides, with no tunnelling, diffusion or count of equivalent paths. Where two fragments meet, a constant is per site, and is to be multiplied by both coverages. The adsorbate's atoms vibrate harmonically on a rigid slab, with imaginary modes and those under 50 cm⁻¹ raised to that, which understates the entropy of what is loosely bound.", "°C": [200, 300, 400], "forward": {"rev-vdW-DF2_zero_point_change_to_the_top_eV": 0.0, "rev-vdW-DF2_prefactor_over_the_top_at_300_°C_per_s": "2.6e+12", "log10_rate_constant_per_s": {"rev-vdW-DF2": [10.4, 10.8, 11.0], "r²SCAN+rVV10": [10.2, 10.6, 10.9], "optB88-vdW": [10.5, 10.9, 11.1], "RPBE": [10.3, 10.7, 11.0], "range": [0.3, 0.3, 0.2], "range_without_RPBE": [0.3, 0.3, 0.2]}}, "backward": {"rev-vdW-DF2_zero_point_change_to_the_top_eV": 0.0, "rev-vdW-DF2_prefactor_over_the_top_at_300_°C_per_s": "2.4e+12", "log10_rate_constant_per_s": {"rev-vdW-DF2": [9.5, 10.0, 10.4], "r²SCAN+rVV10": [8.3, 9.0, 9.5], "optB88-vdW": [10.7, 11.0, 11.2], "RPBE": [10.6, 10.9, 11.1], "range": [2.4, 2.0, 1.7], "range_without_RPBE": [2.4, 2.0, 1.7]}}}, "in_rev-vdW-DF2": {"apart": {"SiClI2*": "Si to 1 Co; I to 1 Co (×2)", "SiClI*": "Cl to 1 Co; Si to 2 Co and 1 Si; I to 1 Co and 1 Si", "I*": "I to 1 Co and 1 Si"}, "along_the_path": {"before": {"eV_against_the_top_on_the_structures_mesh": -0.2, "parting_Si2–I4_Å": 2.83, "bonded": "Si to 1 Co; I to 1 Co (×2)"}, "top": {"eV_against_the_top_on_the_structures_mesh": 0.0, "parting_Si2–I4_Å": 4.3, "bonded": "Si to 1 Co; I to 1 Co; I to 1 Co and 1 Si"}, "after": {"eV_against_the_top_on_the_structures_mesh": -0.27, "parting_Si2–I4_Å": 4.88, "bonded": "Si to 2 Co and 2 Si; I to 1 Co and 1 Si (×2)"}}, "at_the_top": {"bonds_to_the_slab_Å": {"Si2–Co(s)": [2.11], "I3–Co(s)": [2.61], "I4–Co(s)": [2.56], "I4–Si(s)": [2.88]}, "own_bonds_Å": {"Cl1–Si2": 2.08, "Si2–I3": 2.7}, "bader_charge_e": -0.14, "bader_charges_e": {"Cl1": -0.72, "Si2": 1.15, "I3": -0.25, "I4": -0.32}, "work_function_eV": {"clean": 4.79, "with_it": 4.91}, "d_band_centre_of_the_bonded_atoms_when_clean_eV": -1.05, "largest_move_of_a_slab_atom_Å": 0.15, "wavenumbers_cm-1": "17i 29 36 41 61 95 106 114 121 155 298 531", "structure_Å": "Cl1 0.00 0.00 3.60; Si2 1.16 -0.34 1.92; I3 3.24 1.28 2.51; I4 3.17 -4.11 2.46; Co(s) 0.86 -1.23 0.02; Co(s) 3.89 1.77 0.03; Si(s) 1.79 -3.35 0.05; Co(s) 3.93 -4.43 0.04"}}, "run_times": ["a search for a fragment's poses with the learned potential PET-MAD (100 atoms): 547 s on 16 vCPUs (AMD EPYC).", "a search for a step's saddles with the learned potential PET-MAD (100 atoms): 864 s on 16 vCPUs (AMD EPYC).", "rev-vdW-DF2 search for a saddle and its ends in our DFT code, with the learned potential PET-MAD choosing the steps, 2 runs (100 atoms): 370 to 2,243 s each on 16 vCPUs (AMD EPYC, Intel Xeon).", "rev-vdW-DF2 relaxation of a slab in our DFT code (96 atoms): 26 s on 16 vCPUs (AMD EPYC).", "rev-vdW-DF2 single point on a slab in our DFT code, with a search for lower electronic states, 3 runs (96 to 100 atoms): 18 to 1,046 s each on 16 vCPUs (AMD EPYC, Intel Xeon).", "r²SCAN+rVV10 single point on a slab in our DFT code, with a search for lower electronic states, 2 runs (96 to 100 atoms): 161 to 173 s each on 16 vCPUs (AMD EPYC).", "optB88-vdW single point on a slab in our DFT code, with a search for lower electronic states, 2 runs (96 to 100 atoms): 42 to 55 s each on 16 vCPUs (AMD EPYC).", "RPBE single point on a slab in our DFT code, with a search for lower electronic states, 2 runs (96 to 100 atoms): 36 to 96 s each on 16 vCPUs (AMD EPYC, Intel Xeon).", "searches for saddles and their ends with a learned potential, and not DFT (100 atoms): 7 s on one shared H100.", "rev-vdW-DF2 force constants of an adsorbate by finite differences in our DFT code (100 atoms): 789 s on 16 vCPUs (Intel Xeon)."]}